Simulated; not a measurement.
{"series": "The hops that limit the travel of guests between the sites in α-quartz, at the charge +2", "what_changes": "the guest", "about": "These values are gathered from the members' own records, and the series may have further members that aren't given here. A pair of members is compared in the methods that have both. The methods disagree on it if two put it in opposite orders, each by more than any stated margin, and it's otherwise too close to tell if one is within that margin. Signs are counted likewise. A percentage is null where the mean size is within the margin. Agreement between methods doesn't show that they're right.", "quantities": [{"quantity": "the migration volume, in Å³", "methods_and_checks": ["Plane-wave PAW DFT, from supercells' stresses, with each method on its own lattice. This kind missed its check against measurements. The main methods missed five measured migration volumes, all small, by 93% of their mean size on average. Only one was in a host with a gap, germanium, where r²SCAN has the right sign but over twice the size. No saddle's anisotropy was checked. A migration volume can depend on the supercell's size, mostly in oxides and Ge. In r²SCAN a larger supercell changed 13 of 77 migration volumes by over 10% and 0.5 Å³, with a median of 19% among those. Ten of them were among the 32 in oxides, and two among the five in Ge."], "members": [{"member": "an interstitial Be"}, {"member": "an interstitial Ca", "HSE06": 0.0}, {"member": "an interstitial Cr"}, {"member": "an interstitial Fe"}, {"member": "an interstitial Ge"}, {"member": "an interstitial Mg"}, {"member": "an interstitial Zn"}, {"member": "an interstitial Zr"}, {"member": "an interstitial vanadium"}]}]}